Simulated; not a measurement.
{"title": "Infrared bands before and after a step. Co-reactant's ligand exchange, on α-cristobalite SiO₂(101) with 4.9 single silanols per nm²: first RuCp₂ binds at O–H and loses Cp as CpH; and in this step H₂O replaces the grafted group's Cp with OH, releasing CpH", "sort": "co-reactant's ligand exchange", "process": "Steps of this sort occur in a co-reactant's half-cycle of atomic layer deposition. These molecules and this surface are one of many combinations that were calculated for comparison, and need not be a working process.", "equation": "O–Ru(C₅H₅)* + H₂O → O–Ru(OH)* + CpH", "notation": "A star marks what is bound to the surface. The atoms before a grafted atom count the surface's hydrogens that its ligands have taken, and it may be bonded to more. Cp is cyclopentadienyl.", "surface": "α-cristobalite SiO₂(101) with 4.9 single silanols per nm², carrying the product of O–H* + RuCp₂ → O–Ru(C₅H₅)* + CpH. Its Ru atom is bonded to one O and one OH of the face's own", "molecules": ["RuCp₂, bis(cyclopentadienyl)ruthenium", "H₂O, water", "CpH, cyclopentadiene"], "series": [{"series": "on α-cristobalite SiO₂(101) with 4.9 single silanols per nm²: first M(C₅H₅)₂ binds at O–H and loses Cp as CpH; and in this step H₂O replaces the grafted group's Cp with OH, releasing CpH", "what_changes": "the central atom M", "here": "Ru"}, {"series": "on α-cristobalite SiO₂(101) with 4.9 single silanols per nm²: first RuCp₂ binds at O–H and loses Cp as CpH; and in this step HY replaces the grafted group's Cp with Y, releasing CpH", "what_changes": "the molecule HY", "here": "H₂O"}], "method": {"structures": "The slab was cut from the bulk crystal, with two sheets of tetrahedra. Its lowest layers are held at the bulk's places, and their cut bonds are capped with H. Its top was annealed with the learned potential PET-MAD-S 1.6, and r²SCAN+rVV10 then chose among several forms. The cell has r²SCAN+rVV10's own lattice constants. A learned potential (or in a few steps a rule) proposed the step's product, and r²SCAN+rVV10 in our DFT code relaxed it and the surface before the step. Lower forms may exist. The periodic cell is 12.86 by 12.86 Å at 99°, with about 10 Å of vacuum along z. For this record each method relaxed all but the 40 held atoms again, in that same cell, by our quasi-Newton optimiser on VASP's forces, to 0.015 eV/Å unless a doubt says otherwise.", "dft": "Plane-wave PAW DFT in VASP 6.6.1, with a cutoff of 520 eV, the Γ point alone, Gaussian smearing of 0.01 eV, a dipole correction, and no spin unless a note says so. A value is r²SCAN+rVV10's unless it names another method.", "vibrations": "Each method's force constants are from central differences of its forces, at ±0.03 Å, or ±0.015 Å for an H on C, N, O, F or another H. Only the atoms whose positions are listed move: the added and the reacting groups, some other groups whose bond to H the step stretches, shortens or turns, and some of the atoms that hold them. The others are held in place, and atoms that a translation of the slab relates share their constants.", "bands": "A band gathers nearby modes with one assignment, and gives their summed intensity and their mean wavenumber, weighted by the intensities of r²SCAN+rVV10's modes. Another method's modes, and those with every moving H replaced by D, are matched by overlap, and left out where that is poor. Modes under 300 cm⁻¹ aren't given, nor the slab's own, nor most that are dark because like groups move out of phase. A band's coupling is the kinetic energy that the held neighbours would have as free masses, as a share of its own. It's stated from 4%, where the band is less sure, and the band is left out from 8%, or from 30% for a ligand's own motion. Some that are given still lie among the slab's own phonons, and would mix with them.", "assignments": "Our code makes the assignments, by each bond's share of the potential energy and the bends' kinetic energies. Shares are rough for bends, and for bonds in a ring or a bridge, so a name with a share under half is unsure too. “On” lists a group's bonded neighbours, and a dash says nothing of a bond's order. Symmetric and antisymmetric compare a bridge's bonds to like atoms, and otherwise the like bonds of the atom that is named first. A skeletal bend changes the directions of the named atom's bonds to heavy atoms. Its share is scaled down above 1100 cm⁻¹, where such motion is mostly recoil. A group is called hydrogen-bonded if its H points towards a C, N, O or F within 2.2 Å, and weakly so within 2.6 Å. Those limits are 2.3 and 2.9 Å for a heavier chalcogen or halogen, and 1.8 and 2.05 Å for a hydride. A force constant is the Cartesian one between the bond's two atoms, along the bond, and not a valence one.", "intensities": "An intensity is the usual double-harmonic one, per mole of cells, for only the named directions of the field. The normal one is from the slope of the whole cell's dipole, so it includes the slab's screening, and is that for a field in the vacuum. That slope is found from the forces in fields of ±0.1 V/Å in PBEsol, and otherwise from the displacements. The in-plane one sums both directions, from PBEsol's Born charges by perturbation theory, with no dipole correction. These are rough on so few k-points, and what their sum misses zero by is taken off the slab's own heavy atoms. No in-plane one is given for a structure with spin, a gap under 0.5 eV or Born charges that failed our checks, where a band that looks weak may be strong for a field along the surface.", "anharmonicity": "“With anharmonicity” is an estimate for stretches of H, which takes each bond as a Morse oscillator whose exponent is from DFT's forces at ±0.06 Å, with one exponent for all of a carbon's H. It's rough for hydrogen-bonded groups."}, "known_errors": ["Against 27 measured bands of groups on oxides and nitrides, mostly as powders or films, r²SCAN+rVV10's wavenumbers (with anharmonicity for stretches of H, and otherwise harmonic) are a median 1.5% off, or 27 cm⁻¹, with 11 too high. 25 are within 6%, and the worst is 9% off. Of 24 differences of 20 cm⁻¹ or more between like bands, 19 have the right sign, and their median error is 60%. 2 more measured bands couldn't be matched with a calculated one. 1 hadn't finished, and couldn't turn the verdict. That missed our marks, which were a median of 2.5%, nine in ten within 6%, four signs in five, and differences to 50%.", "Intensities weren't checked on surfaces. In 21 measured bands of 8 small gases, r²SCAN+rVV10's are a median 18% off, and lie between 0.7 and 1.6 times the measured ones, which are themselves unsure by 10 to 20%.", "The former's intensities of over 10 km/mol changed by a median of under 1% (at most 87%).", "The former's intensities of over 10 km/mol changed by a median 3% (at most 25%).", "Wavenumbers are unscaled, and are for this one structure at rest, with its periodic images moving in phase. Overtones, Fermi resonances, line widths, temperature, other conformers and sites, and coupling to groups that are held are all left out."], "before_the_step": {"moving_atoms": "RuSi₄C₅H₈O₅", "modes_given": "37 of 69", "bands": [{"assignment": "O–H stretch of OH on Ru and Si", "at": "O104", "modes": 1, "harmonic_per_cm": {"r²SCAN+rVV10": 3787, "rev-vdW-DF2": 3664, "PBEsol": 3694}, "with_anharmonicity_per_cm": 3602, "harmonic_with_D_per_cm": 2756, "bond_Å": {"r²SCAN+rVV10": 0.963, "rev-vdW-DF2": 0.974, "PBEsol": 0.973}, "force_constant_eV_per_Å2": 48.7}, {"assignment": "O–H stretch of weakly hydrogen-bonded OH on Si", "at": "O97", "modes": 1, "harmonic_per_cm": {"r²SCAN+rVV10": 3678, "rev-vdW-DF2": 3527, "PBEsol": 3491}, "with_anharmonicity_per_cm": 3476, "harmonic_with_D_per_cm": 2679, "bond_Å": {"r²SCAN+rVV10": 0.969, "rev-vdW-DF2": 0.981, "PBEsol": 0.984}, "force_constant_eV_per_Å2": 46.7, "hydrogen_bond": "2.22 Å from H to O"}, {"assignment": "O–H stretch of hydrogen-bonded OH on Si", "at": "O105", "modes": 1, "harmonic_per_cm": {"r²SCAN+rVV10": 3530, "rev-vdW-DF2": 3371, "PBEsol": 3279}, "with_anharmonicity_per_cm": 3308, "harmonic_with_D_per_cm": 2574, "bond_Å": {"r²SCAN+rVV10": 0.977, "rev-vdW-DF2": 0.99, "PBEsol": 0.996}, "force_constant_eV_per_Å2": 43.5, "hydrogen_bond": "2.10 Å from H to O"}, {"assignment": "C–H stretch of CH on two C and Ru", "at": "C113 C114 C115 C116 C117", "modes": 5, "harmonic_per_cm": {"r²SCAN+rVV10": 3210, "rev-vdW-DF2": 3124, "PBEsol": 3128}, "range_per_cm": [3195, 3223], "with_anharmonicity_per_cm": 3084, "harmonic_with_D_per_cm": 2379, "normal_intensity_km_per_mol": {"r²SCAN+rVV10": 2.8, "rev-vdW-DF2": 3.0, "PBEsol": 4.4}, "in_plane_intensity_km_per_mol": {"PBEsol": 14}, "bond_Å": {"r²SCAN+rVV10": 1.081, "rev-vdW-DF2": 1.09, "PBEsol": 1.092}, "force_constant_eV_per_Å2": 33.7}, {"assignment": "bend of CH on two C and Ru", "at": "C113 C114 C115 C116 C117", "share_percent": 52, "mixed_with": "C–C stretch of CH on two C and Ru (37%)", "modes": 2, "harmonic_per_cm": {"r²SCAN+rVV10": 1414, "rev-vdW-DF2": 1378, "PBEsol": 1378}, "range_per_cm": [1407, 1427], "harmonic_with_D_per_cm": 1293, "normal_intensity_km_per_mol": {"r²SCAN+rVV10": 0.6, "rev-vdW-DF2": 0.6, "PBEsol": 0.7}, "in_plane_intensity_km_per_mol": {"PBEsol": 2.9}}, {"assignment": "C–C stretch of CH on two C and Ru", "at": "C114 C115 C116 C117", "share_percent": 70, "modes": 2, "harmonic_per_cm": {"r²SCAN+rVV10": 1370, "rev-vdW-DF2": 1341, "PBEsol": 1352}, "harmonic_with_D_per_cm": 1343, "normal_intensity_km_per_mol": {"r²SCAN+rVV10": 0.6, "rev-vdW-DF2": 0.6, "PBEsol": 0.4}, "in_plane_intensity_km_per_mol": {"PBEsol": 2.5}, "bond_Å": {"r²SCAN+rVV10": 1.436, "rev-vdW-DF2": 1.442, "PBEsol": 1.44}, "force_constant_eV_per_Å2": 27.5}, {"assignment": "bend of CH on two C and Ru", "at": "C113 C114 C115 C116 C117", "modes": 1, "harmonic_per_cm": {"r²SCAN+rVV10": 1257, "rev-vdW-DF2": 1223, "PBEsol": 1213}, "harmonic_with_D_per_cm": 986}, {"assignment": "C–C stretch of CH on two C and Ru", "at": "C114 C115 C116 C117", "share_percent": 63, "modes": 1, "harmonic_per_cm": {"r²SCAN+rVV10": 1119, "rev-vdW-DF2": 1095, "PBEsol": 1106}, "harmonic_with_D_per_cm": 1061, "in_plane_intensity_km_per_mol": {"PBEsol": 2.0}, "bond_Å": {"r²SCAN+rVV10": 1.435, "rev-vdW-DF2": 1.441, "PBEsol": 1.44}, "force_constant_eV_per_Å2": 27.6}, {"assignment": "bend of CH on two C and Ru", "at": "C113 C114 C115 C116 C117", "share_percent": 77, "mixed_with": "C–C stretch of CH on two C and Ru (17%)", "modes": 2, "harmonic_per_cm": {"r²SCAN+rVV10": 1056, "rev-vdW-DF2": 1025, "PBEsol": 1022}, "harmonic_with_D_per_cm": 799}, {"assignment": "bend of OH on Si", "at": "O105", "modes": 1, "harmonic_per_cm": {"r²SCAN+rVV10": 1046, "rev-vdW-DF2": 1037, "PBEsol": 1052}}, {"assignment": "Si–O stretch of O on Ru and Si", "at": "O98", "share_percent": 37, "mixed_with": "bend of CH on two C and Ru (18%); C–C stretch of CH on two C and Ru (17%)", "modes": 2, "harmonic_per_cm": {"r²SCAN+rVV10": 1012, "rev-vdW-DF2": 981, "PBEsol": 989}, "bond_Å": {"r²SCAN+rVV10": 1.592, "rev-vdW-DF2": 1.605, "PBEsol": 1.605}, "force_constant_eV_per_Å2": 31.0}, {"assignment": "bend of CH on two C and Ru", "at": "C114 C115 C117", "share_percent": 45, "mixed_with": "C–C stretch of CH on two C and Ru (33%)", "modes": 1, "harmonic_per_cm": {"r²SCAN+rVV10": 990, "rev-vdW-DF2": 963, "PBEsol": 965}, "harmonic_with_D_per_cm": 768, "normal_intensity_km_per_mol": {"r²SCAN+rVV10": 0.0, "rev-vdW-DF2": 0.4, "PBEsol": 0.6}}, {"assignment": "bend of OH on Si", "at": "O97", "share_percent": 48, "modes": 1, "harmonic_per_cm": {"r²SCAN+rVV10": 986, "rev-vdW-DF2": 981, "PBEsol": 982}}, {"assignment": "bend of OH on Ru and Si", "at": "O104", "share_percent": 71, "modes": 1, "harmonic_per_cm": {"r²SCAN+rVV10": 972, "rev-vdW-DF2": 955, "PBEsol": 939}}, {"assignment": "Si–O stretch of OH on Si", "at": "O97 O105", "share_percent": 78, "modes": 2, "harmonic_per_cm": {"r²SCAN+rVV10": 921, "rev-vdW-DF2": 891, "PBEsol": 905}, "range_per_cm": [910, 928], "harmonic_with_D_per_cm": 926, "bond_Å": {"r²SCAN+rVV10": 1.628, "rev-vdW-DF2": 1.641, "PBEsol": 1.637}, "force_constant_eV_per_Å2": 26.4}, {"assignment": "bend of CH on two C and Ru", "at": "C113 C114 C115 C116 C117", "share_percent": 66, "mixed_with": "Si–O stretch of OH on Ru and Si (13%)", "modes": 7, "harmonic_per_cm": {"r²SCAN+rVV10": 852, "rev-vdW-DF2": 824, "PBEsol": 827}, "range_per_cm": [818, 903]}, {"assignment": "skeletal bend at CH on two C and Ru", "at": "C113 C114", "share_percent": 50, "mixed_with": "bend of CH on two C and Ru (21%); skeletal bend at Ru on five C and two O (20%)", "modes": 1, "harmonic_per_cm": {"r²SCAN+rVV10": 824, "rev-vdW-DF2": 799, "PBEsol": 795}, "normal_intensity_km_per_mol": {"r²SCAN+rVV10": 2.0, "rev-vdW-DF2": 1.3, "PBEsol": 2.5}}, {"assignment": "skeletal bend at CH on two C and Ru", "at": "C113 C114 C115 C116", "share_percent": 59, "mixed_with": "antisymmetric Ru–C stretch of CH on two C and Ru (34%)", "modes": 2, "harmonic_per_cm": {"r²SCAN+rVV10": 583, "rev-vdW-DF2": 561, "PBEsol": 567}, "range_per_cm": [577, 587], "harmonic_with_D_per_cm": 512, "normal_intensity_km_per_mol": {"r²SCAN+rVV10": 1.5, "rev-vdW-DF2": 1.6, "PBEsol": 4.0}, "in_plane_intensity_km_per_mol": {"PBEsol": 1.4}}, {"assignment": "antisymmetric Ru–C stretch of CH on two C and Ru", "at": "C113 C115 C116", "share_percent": 69, "mixed_with": "skeletal bend at CH on two C and Ru (15%)", "modes": 1, "harmonic_per_cm": {"r²SCAN+rVV10": 476, "rev-vdW-DF2": 465, "PBEsol": 482}, "harmonic_with_D_per_cm": 450, "normal_intensity_km_per_mol": {"r²SCAN+rVV10": 2.0, "rev-vdW-DF2": 1.4, "PBEsol": 0.9}, "bond_Å": {"r²SCAN+rVV10": 2.087, "rev-vdW-DF2": 2.096, "PBEsol": 2.079}, "force_constant_eV_per_Å2": 9.7}, {"assignment": "Ru–C stretch of CH on two C and Ru", "at": "C114 C115", "share_percent": 69, "coupling_percent": 11, "modes": 1, "harmonic_per_cm": {"r²SCAN+rVV10": 457, "rev-vdW-DF2": 447, "PBEsol": 462}, "harmonic_with_D_per_cm": 431, "normal_intensity_km_per_mol": {"r²SCAN+rVV10": 0.3, "rev-vdW-DF2": 0.4, "PBEsol": 0.5}, "bond_Å": {"r²SCAN+rVV10": 2.084, "rev-vdW-DF2": 2.092, "PBEsol": 2.075}, "force_constant_eV_per_Å2": 9.8}, {"assignment": "symmetric Ru–C stretch of CH on two C and Ru", "at": "C116 C117", "share_percent": 67, "coupling_percent": 17, "modes": 1, "harmonic_per_cm": {"r²SCAN+rVV10": 433, "rev-vdW-DF2": 421, "PBEsol": 439}, "harmonic_with_D_per_cm": 408, "bond_Å": {"r²SCAN+rVV10": 2.116, "rev-vdW-DF2": 2.127, "PBEsol": 2.103}, "force_constant_eV_per_Å2": 8.6}], "strongest_left_out_for_their_coupling": ["torsion of OH on Si", "bend of OH on Ru and Si", "Ru–O stretch of OH on Ru and Si", "Ru–O stretch of O on Ru and Si"], "agreement": "rev-vdW-DF2's wavenumbers lie a mean 2.7% below r²SCAN+rVV10's, and it agrees on the order of 46 of 47 pairs of bands 20 to 200 cm⁻¹ apart. PBEsol's wavenumbers lie a mean 2.1% below r²SCAN+rVV10's, and it agrees on the order of 47 of 47 pairs of bands 20 to 200 cm⁻¹ apart."}, "after_the_step": {"moving_atoms": "RuSi₅H₄O₆", "modes_given": "16 of 48", "bands": [{"assignment": "O–H stretch of OH on Si", "at": "O105", "modes": 1, "harmonic_per_cm": {"r²SCAN+rVV10": 3803, "rev-vdW-DF2": 3675, "PBEsol": 3702}, "with_anharmonicity_per_cm": 3617, "harmonic_with_D_per_cm": 2769, "bond_Å": {"r²SCAN+rVV10": 0.962, "rev-vdW-DF2": 0.973, "PBEsol": 0.973}, "force_constant_eV_per_Å2": 49.5}, {"assignment": "O–H stretch of OH on Ru", "at": "O123", "modes": 1, "harmonic_per_cm": {"r²SCAN+rVV10": 3727, "rev-vdW-DF2": 3588, "PBEsol": 3615}, "with_anharmonicity_per_cm": 3534, "harmonic_with_D_per_cm": 2713, "bond_Å": {"r²SCAN+rVV10": 0.966, "rev-vdW-DF2": 0.977, "PBEsol": 0.977}, "force_constant_eV_per_Å2": 47.8}, {"assignment": "O–H stretch of OH on Ru and Si", "at": "O97", "modes": 1, "harmonic_per_cm": {"r²SCAN+rVV10": 3691, "rev-vdW-DF2": 3541, "PBEsol": 3564}, "with_anharmonicity_per_cm": 3495, "harmonic_with_D_per_cm": 2688, "bond_Å": {"r²SCAN+rVV10": 0.969, "rev-vdW-DF2": 0.981, "PBEsol": 0.98}, "force_constant_eV_per_Å2": 46.4}, {"assignment": "O–H stretch of hydrogen-bonded OH on Si", "at": "O104", "modes": 1, "harmonic_per_cm": {"r²SCAN+rVV10": 3307, "rev-vdW-DF2": 3225, "PBEsol": 3113}, "with_anharmonicity_per_cm": 3019, "harmonic_with_D_per_cm": 2417, "bond_Å": {"r²SCAN+rVV10": 0.982, "rev-vdW-DF2": 0.992, "PBEsol": 1.001}, "force_constant_eV_per_Å2": 38.7, "hydrogen_bond": "1.73 Å from H to O"}, {"assignment": "Si–O stretch of OH on Si", "at": "O104", "share_percent": 69, "mixed_with": "motion of the slab's own bonds (18%)", "modes": 1, "harmonic_per_cm": {"r²SCAN+rVV10": 1042, "rev-vdW-DF2": 999, "PBEsol": 1017}, "harmonic_with_D_per_cm": 1011, "bond_Å": {"r²SCAN+rVV10": 1.593, "rev-vdW-DF2": 1.606, "PBEsol": 1.601}, "force_constant_eV_per_Å2": 31.9}, {"assignment": "antisymmetric Si–O stretch of O on Ru and two Si", "at": "O69", "share_percent": 66, "modes": 1, "harmonic_per_cm": {"r²SCAN+rVV10": 1025, "rev-vdW-DF2": 982, "PBEsol": 995}, "harmonic_with_D_per_cm": 1025, "normal_intensity_km_per_mol": {"r²SCAN+rVV10": 1.4, "rev-vdW-DF2": 1.2, "PBEsol": 2.7}, "bond_Å": {"r²SCAN+rVV10": 1.654, "rev-vdW-DF2": 1.667, "PBEsol": 1.664}, "force_constant_eV_per_Å2": 20.3}, {"assignment": "Si–O stretch of O on Ru and Si", "at": "O98", "share_percent": 63, "modes": 1, "harmonic_per_cm": {"r²SCAN+rVV10": 985, "PBEsol": 956}, "harmonic_with_D_per_cm": 979, "bond_Å": {"r²SCAN+rVV10": 1.603, "rev-vdW-DF2": 1.62, "PBEsol": 1.618}, "force_constant_eV_per_Å2": 30.0}, {"assignment": "bend of OH on Si", "at": "O104", "share_percent": 34, "mixed_with": "bend of OH on Ru and Si (23%)", "modes": 1, "harmonic_per_cm": {"r²SCAN+rVV10": 962, "PBEsol": 939}}, {"assignment": "bend of OH on Ru and Si", "at": "O97", "share_percent": 46, "modes": 1, "harmonic_per_cm": {"r²SCAN+rVV10": 956, "PBEsol": 927}}, {"assignment": "Si–O stretch of OH on Si", "at": "O105", "share_percent": 62, "mixed_with": "motion of the slab's own bonds (21%)", "modes": 1, "harmonic_per_cm": {"r²SCAN+rVV10": 952, "rev-vdW-DF2": 919, "PBEsol": 919}, "harmonic_with_D_per_cm": 927, "normal_intensity_km_per_mol": {"r²SCAN+rVV10": 1.4, "rev-vdW-DF2": 0.3, "PBEsol": 3.4}, "bond_Å": {"r²SCAN+rVV10": 1.627, "rev-vdW-DF2": 1.643, "PBEsol": 1.64}, "force_constant_eV_per_Å2": 26.9}, {"assignment": "bend of OH on Si", "at": "O105", "share_percent": 55, "mixed_with": "Si–O stretch of OH on Si (28%); motion of the slab's own bonds (15%)", "modes": 1, "harmonic_per_cm": {"r²SCAN+rVV10": 892, "rev-vdW-DF2": 867, "PBEsol": 868}}, {"assignment": "bend of OH on Ru", "at": "O123", "modes": 1, "harmonic_per_cm": {"r²SCAN+rVV10": 876, "rev-vdW-DF2": 857, "PBEsol": 853}}, {"assignment": "Si–O stretch of OH on Ru and Si", "at": "O97", "modes": 1, "harmonic_per_cm": {"r²SCAN+rVV10": 843, "rev-vdW-DF2": 812, "PBEsol": 823}, "harmonic_with_D_per_cm": 853, "bond_Å": {"r²SCAN+rVV10": 1.668, "rev-vdW-DF2": 1.683, "PBEsol": 1.677}, "force_constant_eV_per_Å2": 20.8}, {"assignment": "torsion of OH on Si", "at": "O104", "share_percent": 64, "modes": 1, "harmonic_per_cm": {"r²SCAN+rVV10": 787, "rev-vdW-DF2": 761, "PBEsol": 811}, "harmonic_with_D_per_cm": 560}, {"assignment": "Ru–O stretch of OH on Ru", "at": "O123", "coupling_percent": 13, "modes": 1, "harmonic_per_cm": {"r²SCAN+rVV10": 606, "rev-vdW-DF2": 593, "PBEsol": 604}, "harmonic_with_D_per_cm": 583, "bond_Å": {"r²SCAN+rVV10": 1.929, "rev-vdW-DF2": 1.931, "PBEsol": 1.919}, "force_constant_eV_per_Å2": 17.5}, {"assignment": "torsion of OH on Ru", "at": "O123", "share_percent": 60, "mixed_with": "torsion of OH on Si (17%)", "coupling_percent": 11, "modes": 1, "harmonic_per_cm": {"r²SCAN+rVV10": 451, "rev-vdW-DF2": 435, "PBEsol": 445}, "harmonic_with_D_per_cm": 321}], "strongest_left_out_for_their_coupling": ["bend of OH on Ru and Si", "skeletal bend at Si on four O", "Ru–O stretch of OH on Ru and Si", "torsion of OH on Si", "Ru–O stretch of O on Ru and Si"], "agreement": "rev-vdW-DF2's wavenumbers lie a mean 3.3% below r²SCAN+rVV10's, and it agrees on the order of 22 of 22 pairs of bands 20 to 200 cm⁻¹ apart. PBEsol's wavenumbers lie a mean 2.4% below r²SCAN+rVV10's, and it agrees on the order of 43 of 43 pairs of bands 20 to 200 cm⁻¹ apart.", "positions_Å": "Si64 1.91 7.54 10.53; O69 2.06 9.12 10.92; Si73 4.87 7.40 11.09; Si74 1.23 10.57 11.16; Si81 5.14 12.35 11.64; Si82 1.34 15.43 11.52; O97 4.67 8.01 12.63; O98 1.66 10.86 12.68; H101 5.42 8.18 13.23; O104 5.21 11.87 13.16; O105 0.98 14.76 12.96; H109 1.56 14.07 13.30; Ru112 3.04 9.40 12.80; O123 3.90 9.89 14.46; H124 4.72 11.13 13.58; H125 3.35 10.48 14.98"}, "difference_spectrum": {"about": "r²SCAN+rVV10's harmonic spectrum of the moving groups alone, after the step less before, for a field along the normal, with Gaussian lines 20 cm⁻¹ wide at half height. These are its largest peaks above 1150 cm⁻¹ that come from the bands given, each as the km/mol of one line of the same height. A band that only shifts makes a loss beside a gain, though one of the two can be too low or too weak to be listed. Gases aren't included. Nor are any groups that were held, whose intensities can change by as much or more, as an adsorbate screens or turns them.", "peaks": [{"per_cm": 3804, "mostly": "O–H stretch of OH on Si"}, {"per_cm": 3784, "mostly": "O–H stretch of OH on Ru and Si"}, {"per_cm": 3727, "mostly": "O–H stretch of OH on Ru"}, {"per_cm": 3691, "mostly": "O–H stretch of OH on Ru and Si"}, {"per_cm": 3669, "mostly": "O–H stretch of weakly hydrogen-bonded OH on Si"}, {"per_cm": 3530, "mostly": "O–H stretch of hydrogen-bonded OH on Si"}, {"per_cm": 3307, "mostly": "O–H stretch of hydrogen-bonded OH on Si"}, {"per_cm": 3216, "loss": 1.9, "mostly": "C–H stretch of CH on two C and Ru"}], "held_groups": "By PBEsol's forces in fields of ±0.1 V/Å, and with each bond as a local mode, the held bonds' stretches' summed normal intensity goes from 20 to 27 km/mol for 4 O–H."}, "notes": ["The runs after the step had spin. They started from the moments of our DFT code's search for the lowest electronic state, and r²SCAN+rVV10's held the total moment at 2 μB. No other state was tried in VASP.", "Each run's warm-up is at the atoms' fixed density, where VASP warns that the stress and forces aren't correct. Those forces aren't used."], "run_times": ["r²SCAN+rVV10 relaxation in VASP, after a rough warm-up in PBEsol, 2 runs (114 to 122 atoms): 1,779 to 1,945 s each on 32 vCPUs (AMD EPYC).", "r²SCAN+rVV10 force constants and dipole derivatives by finite differences in VASP, after a rough warm-up in PBEsol, 16 runs (114 to 122 atoms): 1,129 to 38,041 s each on 32 vCPUs (AMD EPYC, Intel Xeon).", "rev-vdW-DF2 relaxation in VASP, after a rough warm-up in PBEsol, 2 runs (114 to 122 atoms): 3,201 to 3,973 s each on 16 vCPUs (AMD EPYC).", "rev-vdW-DF2 force constants and dipole derivatives by finite differences in VASP, after a rough warm-up in PBEsol, 13 runs (114 to 122 atoms): 1,451 to 13,677 s each on 16 vCPUs (AMD EPYC, Intel Xeon).", "PBEsol relaxation in VASP, after a rough warm-up in PBEsol, 2 runs (114 to 122 atoms): 2,900 to 3,576 s each on 16 vCPUs (AMD EPYC).", "PBEsol force constants and dipole derivatives by finite differences in VASP, after a rough warm-up in PBEsol, 13 runs (114 to 122 atoms): 666 to 8,849 s each on 16 vCPUs (AMD EPYC, Intel Xeon).", "PBEsol Born charges by perturbation theory in VASP, after a rough warm-up in PBEsol (122 atoms): 4,242 s on 16 vCPUs (AMD EPYC).", "PBEsol forces in two fields along the normal in VASP, after a rough warm-up in PBEsol, 2 runs (114 to 122 atoms): 579 to 1,673 s each on 16 vCPUs (AMD EPYC, Intel Xeon)."]}